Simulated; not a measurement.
{"formula": "Sc2IrGa6", "space_group": "Cmmm", "property": "orbital make-up of the electronic states", "method": {"name": "r²SCAN, with Löwdin's projections of the states", "program": "our DFT code", "known_error": "In our tests on 61 crystals, our DFT code and VASP agreed within 0.05 eV on a centre and 1 point on a share nine times in ten, but another choice of orbitals often changes a share by 10 to 60% of itself, and typically moves a centre by 0.1 eV, or by 0.3 for an early metal's d and 0.7 for a metal's p."}, "notes": ["Our DFT code projects the states on free atoms' orbitals, made orthogonal by Löwdin's method, and our own script averages over energy, so counts and shares are approximate.", "A shell's centre is the mean energy of the middle 80% of its filled states, over all its element's atoms, and its marks are the means around their 10% and 90% points. Its count includes its share of the bonds, so a formally empty shell has one too.", "Energies are from the Fermi level, and states are counted down to −12 eV, or −17 for Sc 3d, Ga 4s and Ga 4p. A shell may have gaps between its marks, so its centre is a mean and needn't be a level. Weight in a distant band can pull a mark far out, and the centre too.", "Densities of states are of both spins, and are converged to about 5%, except beside narrow peaks and in dips. Those at the Fermi level are averaged over about 0.1 eV, so beside a steep edge they take in its tail.", "The rest of the states lies in shells that aren't named, such as most elements' outer s, or in no orbital, as between the atoms. Most metals' empty p shells aren't projected on, so their neighbours' counts and shares take in part of that weight.", "The d shell of Sc is wide enough to take in part of the neighbours' states, so its weight in the filled states and at the Fermi level can be too high.", "These states are calculated without spin–orbit coupling, which would split Ir 5d."], "values": {"filled_shells": {"Sc 3d": {"electrons_per_atom": 1.9, "centre_eV": -1.97, "lower_mark_eV": -6.4, "upper_mark_eV": -0.3}, "Ir 5d": {"electrons_per_atom": 8.1, "centre_eV": -3.22, "lower_mark_eV": -5.7, "upper_mark_eV": -1.2}, "Ga 4s": {"electrons_per_atom": 1.0, "centre_eV": -7.22, "lower_mark_eV": -10.2, "upper_mark_eV": -2.8}, "Ga 4p": {"electrons_per_atom": 2.2, "centre_eV": -3.77, "lower_mark_eV": -8.5, "upper_mark_eV": -0.8}}, "states_at_the_fermi_level_per_eV_per_atom": 0.31, "mean_states_per_eV_per_atom_in_ranges_from_the_fermi_level": {"−1.5 to 0 eV": 0.44, "−0.3 to 0 eV": 0.38, "0 to 0.3 eV": 0.28, "0 to 1.5 eV": 0.39}, "shares_at_the_fermi_level_percent": {"Ga 4p": 39, "Sc 3d": 37, "Ir 5d": 13, "Ga 4s": 7, "the rest": 5}, "states_at_the_fermi_level_per_eV_per_atom_of_its_element": {"Sc 3d": 0.52, "Ir 5d": 0.35, "Ga 4s": 0.032, "Ga 4p": 0.18}}, "structure": {"cell": {"a": 6.476, "b": 11.527, "c": 4.097}, "sites": [["Sc", "4i", 0, 0.2849, 0], ["Ir", "2c", 0.5, 0, 0.5], ["Ga", "4g", 0.2504, 0, 0], ["Ga", "8q", 0.199, 0.1447, 0.5]], "relaxed_in": "r²SCAN", "starting_structure": "a calculated one from the Alexandria database"}, "ground_state": {"method": "r²SCAN", "program": "our DFT code", "energy_above_hull_meV_per_atom": 75, "magnetic_order": "none"}, "notes_on_the_results": {"notes": ["Within 1.5 eV of the Fermi level the density of states, per eV and atom and averaged over about 0.1 eV, is highest (0.72) at +1.30 eV. Within 1.5 eV of the Fermi level it is lowest (0.24) at +0.45 eV."]}, "run_times": {"this_property": ["Our DFT code, r²SCAN single point with density of states (9 atoms, 441 k-points, 2,304-point k-mesh for the density of states): 54 s on 16 vCPUs (Intel Xeon)."]}}